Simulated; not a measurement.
{"film": "IrAl", "face": "IrAl(110)", "precursor": "IrCl(CO)3", "co_reactants": ["Al(CH3)2Cl", "H2"], "about": "A calculated cycle of thermal atomic layer deposition (ALD), in growth on one face of the film itself, so it says nothing of nucleation on another material. Its values are calculated, and use a measurement only where they say so. The precursor and the process may never have been tried, and volatility wasn't calculated. * marks an adsorbed species, (g) a gas and (s) a solid. Formulas show which atoms are joined, and no multiple bonds.", "caveat": "In rev-vdW-DF2's tests of this slab with Cl, CO and an adatom, a finer k-mesh than the energies' moved an energy of adsorption by up to 0.04 eV (2.2%), a wider cell (where the site was the same) by 0.02 eV (1.0%), and more held layers by 0.08 eV (4.1%), where the percentages are of those energies' mean size.", "series": ["Thermal ALD on IrAl(110) with Al(CH3)2Cl and then H2, in which the metal's precursor changes", "Thermal ALD on IrAl(110) from IrCl(CO)3, in which the co-reactant changes", "Thermal ALD from IrCl(CO)3 and Al(CH3)2Cl and then H2, in which the film or its face changes"], "conditions": "IrCl(CO)3 at 10 Pa for 2 s, then Al(CH3)2Cl at 100 Pa for 10 s, then H2 at 100 Pa for 10 s, each followed by 5 s in vacuum. Single Al(CH3)2Cl units are in equilibrium with larger molecules, which are taken to land as such units with no barrier.", "method": {"slab": "The slab was cut from the crystal at rev-vdW-DF2's lattice (a = 3.006 Å), and is 6.5 Å thick, with its lowest 50% of atoms held and Al and Ir outermost. In rev-vdW-DF2 it had the lowest surface energy, by only 1 to 3%, of 8 endings of 5 low-index faces that aren't polar, each in its smallest cell, at chemical potentials midway between those of the film's equilibria with its two neighbouring solids.", "dft": "Plane-wave PAW DFT in our DFT code. Each adsorbed fragment and each step was calculated alone on a slab about 11 to 14 Å wide. Learned potentials proposed poses and paths, and rev-vdW-DF2 gave the structures and the adsorbates' harmonic vibrations. r²SCAN+rVV10, optB88-vdW and RPBE are single points on those. optB88-vdW is close kin to rev-vdW-DF2, so their agreement shows little. RPBE has no dispersion, and can leave a molecule unbound on those structures, which acts as a false barrier to its landing, so its kinetics means little for bulky precursors.", "network": "The steps were listed by rule: the loss of each ligand, the scissions of small fragments, chosen transfers of H and of ligands, and the ways to volatile products. A step outside that list may be faster. A metal complex or silane that any of our cycles doses is taken only in the pose in which it lands, even where a step makes it on the face. Some have a form that is lower by 0.2 to about 2 eV, so such a step can be far too slow. No step here joins C* to C2*, which can matter. The co-reactant by itself runs on all this cycle's steps, which depend on the precursor's ligands, so its own deposit, and whether growth counts as self-limited, can differ greatly between cycles on one face.", "rates": "Harmonic transition-state theory, on the adsorbates' own modes less a saddle's lowest, with those under 50 cm⁻¹ raised to that, and ideal gases with their full entropy. There's no tunnelling, and equivalent paths count once. Diffusion and a molecule's landing in its adsorbed state are assumed to have no barrier. An atom joins or leaves a solid, with no barrier, as a bare adatom. On a flat face a lone one usually lies well above the solid, so the last ligand may leave more easily at a real step or island. A metal atom can also do so with one of the face's O, as at a kink, and in a further run with one halogen. Either can give etching, which may or may not be real. Where DFT's layers of a compound film's own elements, or of Al or Zn, gather into islands, atoms also pass straight between those and the solids, which can speed etching as well as growth, though a step's values are a lone adatom's. Other atoms first have to leave theirs.", "simulation": "Our own mean-field rate equations, with 15 sites a nm² and nothing fitted to measurements, ran from the clean face for up to 100 cycles. Residues can go on building up for thousands, so even a growth that isn't marked as still changing may later fall, or stop. By-products never return, one with a metal, Si or B but no C or H leaves no faster than its vapour pressure in that functional allows (where it isn't also a reactant, and the calculated solids and 100 Pa of O2 can make it up; RPBE's is often many powers of ten above the others', and can give false etching), and the face keeps its structure. In a cycle, residues stay on top and block the face, and a solid that their chemical potentials favour is only noted. The precursor was also run by itself, on the steps that all its cycles on this face share, and once more with its metal's carbides, nitrides, oxides and phosphides free to grow and one atomic layer of the film within reach. Any carbon of its own can also become graphite, with no barrier, in a third such run, and in no other. In those three its own O, and its N except on a nitride, are crowded as its other fragments are. No other solid has a surface of its own, so the model can miss the growth of an oxide that ends a real window. The cycles ended sooner only where they repeated exactly, or were very slow to integrate. Any others are marked as still changing if their deposit varied by over 5% plus 0.005 atoms a nm² in the last 30, unless they swing. A swing's mean can depend on the time steps. The metal and each calculated compound of the film's two elements can grow, with no barrier to nucleation or to mixing, though a bare metal atom reaches a compound only through its pure solid, and one atomic layer of the earlier film can react in each cycle, or in the whole of a reactant's run by itself. Many windows rest on that depth. Bare foreign adatoms that are under 1e-20 a site name no solid, unless the face also holds islands of them, or bare carbon chains. A gas whose solids weren't calculated is assumed to have another halide's vapour pressure: IrCl3 takes IrI3's. In rev-vdW-DF2 at 300 °C, 37 pairs of one metal's like chlorides, bromides and iodides, of which at least one was under 100 Pa, differed by a mean 0.8 powers of ten (6% of the free energy of vaporisation), and Mo's and Rh's fluorides by up to 4.", "crowding": "A fragment's binding weakens as in DFT's layers of it, or of one with the same two or more atoms other than H, and steeply beyond the densest, which a small cell can make too sharp for a large ligand. Any other, and NH3, is raised by the layer's spreading pressure times its van der Waals footprint, and if it's volatile by at most its binding. Any attraction in DFT's layers is left out, unless single atoms gather into islands. A gas with a calculated vapour pressure counts as volatile above 1e-4 Pa, a sharp switch that can itself start or stop the growth. Only this cycle's own layers lend their curves, so another cycle on this face may crowd the same fragment differently. A molecule that may lie on top of the layer takes almost no room, so one that evaporates slowly can pile up past a layer. A metal complex's saddle is raised as its reactants are, and any other by the mean of its two sides. There are no hydrogen bonds between unlike species, so NH3 and H2O are hindered too much. In 5678 of our rev-vdW-DF2 calculations of a fragment or a saddle in a layer of another, made after this rule was chosen, the mean rise was 0.52 eV, and 0.80 eV by this rule, whose mean error was 0.50 eV (77% of the rises' mean size). 40% of those layers were of O, CO, Cl or F, and 75% on pure metals. A full layer can jam, since a step's products need their whole size in it, which can give a false lack of growth. Growth can be very sensitive to those sizes: making one residue 7% smaller cut one cycle's a hundredfold, and giving fragments that differ only in H their own sizes, in place of one, moved some onsets by over 200 K, in several functionals alike. The model also assumes that H crowds only H, that bare metal atoms crowd only each other, that a co-reactant's own O, N, halogen, Si, B, Al or Zn species crowd only each other (but for O beside a halide or oxide precursor), and that all the rest crowd each other. In DFT's layers those groups do crowd each other. The assumption stands in for a real layer's defects and for reactions on top of it, so the groups' amounts can add up to more than a real face holds. One further run has a single group."}, "checks_against_measurements": ["This model missed our pass mark against published processes (70% of each outcome right, and temperatures within 50 K, better than guessing their median and 75% in order). So did an earlier version, whose cases guided its changes. It ran at its own doses, on flat faces, and is fitted to no case, but wasn't built blind to any. Growth counted, self-limited or not, at any temperature that the paper tried, unless one foreign solid stayed favoured. The figures are rev-vdW-DF2's. Its new cases are too few for a pass. Of 6 processes that grew the metal, it grew it in 3, but all of those are just old cases with one more dose. In 6 that grew an oxide or a nitride, it grew no metal, but nothing else either. For 7 precursors, its temperatures of decomposition were a mean 219 K from the published ones (42% of the absolute temperature; +162 K with its sign), or 120 K (23%; +40 K) if their carbon can become graphite, against 85 K for guessing their median. Many of the published ones are only upper bounds, and one is disputed. On the old cases, which are no test of the changes, it grew the metal in 19 of the 24 that did (RPBE in 4, and rev-vdW-DF2 in 2 if every adsorbate crowds every other), and wrongly in 3 of the 11 that didn't. It was off by 78 K (16%; +58 K) in 18 lowest reported temperatures of growth, against 47 K for guessing, and by 267 K (50%; +255 K) in 8 of decomposition, or 126 K (24%; +37 K) with graphite, against 86 K. Temperatures outside 50 to 650 °C count as those ends, and without graphite 9 of the 15 precursors didn't decompose below 650 °C. Most of the processes that grew the metal burn the ligands of Ru, Rh or Ir, and none confirms the model's growth from a chloride, or of a silicide or an aluminide.", "Against the tabulated enthalpies of 26 whole reactions of 12 precursors (halides, carbonyls and RuO₄), for each molecule of precursor, the mean absolute error was 1.57 eV (47% of the mean size) in rev-vdW-DF2, 1.59 (47%) in r²SCAN+rVV10, 1.94 (57%) in optB88-vdW and 1.76 (52%) in RPBE. Every one was too far uphill in every method, so the methods' spread doesn't show this error. VASP repeated three of them in all but RPBE, and was a further 0.05 to 0.36 eV uphill (2% to 13% of the error). In rev-vdW-DF2, 93 differences between them of over 0.3 eV (5.1 on average) were 15% off, and 95% had the right sign. So rev-vdW-DF2 missed our pass mark (0.5 eV and 15%). For 3 that burn two precursors' ligands, the mean absolute error was 5.53 eV (8.9% of the mean size) in rev-vdW-DF2, 4.46 (7.1%) in r²SCAN+rVV10, 5.67 (9.1%) in optB88-vdW and 4.88 (7.8%) in RPBE. So rev-vdW-DF2 missed our pass mark (the same).", "Against 15 barriers of small molecules on Ru, Rh, Ir and NiAl, derived from measurements (three are those of functionals that match molecular beams, one of them RPBE), the mean absolute error was 0.41 eV (46% of the mean size) in rev-vdW-DF2, 0.50 (55%) in r²SCAN+rVV10, 0.35 (39%) in optB88-vdW and 0.16 (18%) in RPBE. On average rev-vdW-DF2 put the 7 from the gas 0.56 eV (77%) too low, the 5 splittings on the surface 0.29 eV (31%) too low and the 3 recombinations 0.28 eV (22%) too high. In rev-vdW-DF2, 29 differences between them of over 0.2 eV (0.87 on average) were 58% off, and 86% had the right sign. So rev-vdW-DF2 missed our pass mark (0.2 eV and 25%, with differences under 50% off and 85% right in sign). RPBE met it. Trends between faces are barely tested. No measured case had a halogen, a precursor or a large ligand, or was on Mo or a silicide.", "Against 9 binding energies of H, O and small molecules on Ru, Rh and Ir, derived from measurements, the mean absolute error was 0.33 eV (29% of the mean size) in rev-vdW-DF2, 0.49 (43%) in r²SCAN+rVV10, 0.33 (29%) in optB88-vdW and 0.29 (25%) in RPBE. In rev-vdW-DF2, all of them were too strong. RPBE's error is mostly that of NH₃ and two alkanes, which it binds too weakly or not at all. In rev-vdW-DF2, 7 differences between them of over 0.2 eV (0.61 on average) were 25% off, and 100% had the right sign. So rev-vdW-DF2 missed our pass mark (0.2 eV and 25%, with differences under 50% off and 85% right in sign). Trends between faces are barely tested. No measured case had a halogen, a precursor or a large ligand, or was on Mo or a compound."], "this_network": {"fragments": 66, "steps": {"with a saddle": 94, "with no saddle on their lowest proposed path": 5, "with an estimated top": 8, "dropped, since a fragment of theirs falls apart by itself": 1, "left out for want of a value": 1}, "layers": 15, "left_out": ["HCl* + O* → OH* + Cl*"]}, "how_steps_are_given": "Each functional's list is the reaction energy and the barrier (electronic, in eV), and log10 of the rate constant per second at 200, 300 and 400 °C. All are for the bare face, and count from reactants that lie apart, so crowding changes them. A rate is the constant times each reactant's coverage, and a landing's is for one site at its dose's pressure. The bonds and the prefactor are rev-vdW-DF2's, and the prefactor goes with the electronic barrier at 300 °C. The lists of fastest steps rank only scissions, chosen transfers and desorption, and not additions or most other reverse steps, which may be faster.", "cycle": {"simulation": "rev-vdW-DF2's at 125 °C", "outcome": "self-limited growth, with solid Al2O3 favoured", "its last cycle's balance for each Ir atom, to two figures, without traces but with side reactions, which an endless supply of gas can make huge": "IrCl(CO)3(g) + 8.5 [Al(CH3)2Cl]2(g) + 5.3 Al(CH3)2Cl(g) + 0.54 H2(g) → IrAl(s) + 9.7 Al(CH3)3(g) + 12 Al(CH3)Cl2(g) + 0.33 C2H4(g) + 0.27 C2H2(g) + 3 CO(g) + 2.8 CH4(g)", "doubt": "For its gases to leave at 125 °C, the model's crowding has to weaken their binding: C2H2's by at least 1.2 eV. On a real face they may stay, or react in another way.", "route": "One closed route along that cycle's net flows, for one unit of IrAl. Others run beside it, so its net reaction needn't be the balance.", "net": {"reaction": "IrCl(CO)3(g) + 3/2 [Al(CH3)2Cl]2(g) + 2 H2(g) → IrAl(s) + 2 Al(CH3)Cl2(g) + 3 CO(g) + 4 CH4(g)", "electronic energy, and free energy at 200, 300 and 400 °C with each gas at 1 bar, in eV": {"rev-vdW-DF2": [-1.5, -4.25, -4.84, -5.4], "r²SCAN+rVV10": [-1.63, -4.38, -4.97, -5.53], "optB88-vdW": [-1.28, -4.03, -4.62, -5.18], "RPBE": [-2.0, -4.75, -5.33, -5.9]}, "agreement": "The functionals agree on the sign at 300 °C, where they differ by up to 0.71 eV, or 14% of its mean size.", "by_other_methods": {"about": "Enthalpy at 298 K, partly from measurement. The gases and the solid's free atoms are in each method, in Gaussians, with rev-vdW-DF2's vibrations. The atoms condense by their elements' measured enthalpies of sublimation (CRC Handbook, 2000), and a compound forms from its elements in rev-vdW-DF2. It has no spin–orbit coupling, whose lowering of a heavy atom would put deposition further downhill. No rate or simulation uses it. Against the tabulated enthalpies of 12 reductions of gaseous halides and oxides by H₂, the mean absolute error was 0.46 eV (20% of the mean size) in ωB97M-V, 0.55 (23%) in ωB97M(2) and 0.35 (15%) in CCSD(T). So ωB97M-V missed our pass mark (0.5 eV and 15%). On the 26 reactions by which the slabs' methods were checked, the mean absolute error was 0.72 eV (21% of the mean size) in ωB97M-V, 0.85 (25%) in ωB97M(2) and 0.32 (9.4%) in CCSD(T). On the 3 that burn ligands, the mean absolute error was 1.68 eV (2.7% of the mean size) in ωB97M-V, 1.68 (2.7%) in ωB97M(2) and 0.32 (2.1%) in CCSD(T) (on the 1 that gave a value). No scored case had Rh or Ir.", "enthalpy_at_25_°C_eV": {"CCSD(T)": -1.8, "ωB97M-V": -1.86, "ωB97M(2)": -1.25}}}, "doses": [{"dose": "IrCl(CO)3", "sum": "IrCl(CO)3(g) + 1/2 Al(CH3)* + 2 CO* + 1/2 H* → Ir(CO)2* + 1/2 AlCl2* + 3 CO(g) + 1/2 CH4(g)", "steps": [{"step": "IrCl(CO)3(g) → IrCl(CO)3*", "rev-vdW-DF2": [-3.05, 0.0, 3.7, 3.6, 3.6], "r²SCAN+rVV10": [-3.49, 0.0, 3.7, 3.6, 3.6], "optB88-vdW": [-2.91, 0.0, 3.7, 3.6, 3.6], "RPBE": [-1.36, 0.0, 3.7, 3.6, 3.6]}, {"step": "IrCl(CO)3* → Ir(CO)3* + Cl*", "note": "Its lowest proposed path had no saddle. Any further barrier is the height of a pose on that path over the lowest one.", "rev-vdW-DF2": [-0.59, 0.0, 13.0, 13.1, 13.1], "r²SCAN+rVV10": [-0.55, 0.0, 13.0, 13.1, 13.1], "optB88-vdW": [-0.61, 0.0, 13.0, 13.1, 13.1], "RPBE": [-0.77, 0.0, 13.0, 13.1, 13.1], "log10_prefactor": 13.1}, {"step": "Ir(CO)3* → Ir(CO)2* + CO*", "rev-vdW-DF2": [0.12, 11.4, 11.6, 11.8], "r²SCAN+rVV10": [-0.62, 0.09, 11.7, 11.9, 12.0], "optB88-vdW": [-0.56, 11.5, 11.7, 11.9], "RPBE": [-0.68, 0.1, 11.6, 11.8, 12.0], "bonds_at_the_saddle": "Ir–C 2.55 Å", "log10_prefactor": 12.7}, {"step": "Al(CH3)* + Cl* → Al(CH3)Cl*", "times": "1/2", "rev-vdW-DF2": [-0.1, 0.09, 10.8, 11.0, 11.1], "r²SCAN+rVV10": [-0.02, 0.12, 10.5, 10.8, 10.9], "optB88-vdW": [-0.18, 0.05, 11.3, 11.4, 11.4], "RPBE": [-0.16, 0.09, 10.8, 11.0, 11.1], "bonds_at_the_saddle": "Al–Cl 2.67 Å", "log10_prefactor": 11.8}, {"step": "Al(CH3)Cl* + Cl* → Al(CH3)Cl2*", "times": "1/2", "rev-vdW-DF2": [-0.04, 0.21, 10.4, 10.8, 11.1], "r²SCAN+rVV10": [-0.03, 0.1, 11.6, 11.7, 11.9], "optB88-vdW": [-0.08, 0.23, 10.1, 10.6, 10.9], "RPBE": [-0.03, 0.29, 9.6, 10.1, 10.5], "bonds_at_the_saddle": "Al–Cl 4.05 Å", "log10_prefactor": 12.6}, {"step": "Al(CH3)Cl2* → AlCl2* + CH3*", "times": "1/2", "note": "Its top isn't a converged saddle, but is held where a learned potential's was.", "rev-vdW-DF2": [-0.18, 11.1, 11.3, 11.4], "r²SCAN+rVV10": [-0.2, 0.03, 12.1, 12.1, 12.1], "optB88-vdW": [-0.14, 0.2, 10.2, 10.5, 10.7], "RPBE": [-0.25, 0.16, 10.6, 10.9, 11.1], "log10_prefactor": 12.3}, {"step": "CO* → CO(g)", "times": "3", "rev-vdW-DF2": [2.19, 2.19, -6.7, -2.8, -0.1], "r²SCAN+rVV10": [2.42, 2.42, -9.0, -4.7, -1.7], "optB88-vdW": [2.11, 2.11, -5.8, -2.0, 0.6], "RPBE": [1.85, 1.85, -3.1, 0.2, 2.5], "log10_prefactor": 16.5}, {"step": "CH3* + H* → CH4*", "times": "1/2", "rev-vdW-DF2": [0.08, 0.73, 4.5, 5.8, 6.8], "r²SCAN+rVV10": [0.18, 0.71, 4.7, 6.0, 6.9], "optB88-vdW": [0.0, 0.77, 4.1, 5.5, 6.5], "RPBE": [-0.23, 0.7, 4.7, 6.1, 7.0], "bonds_at_the_saddle": "C–H 1.48 Å", "log10_prefactor": 12.3}, {"step": "CH4* → CH4(g)", "times": "1/2", "rev-vdW-DF2": [0.12, 0.12, 11.6, 11.6, 11.6], "r²SCAN+rVV10": [0.14, 0.14, 11.4, 11.5, 11.5], "optB88-vdW": [0.16, 0.16, 11.3, 11.3, 11.4], "RPBE": [-0.05, 0.0, 13.0, 13.1, 12.9], "log10_prefactor": 12.7}]}, {"dose": "Al(CH3)2Cl", "sum": "3/2 [Al(CH3)2Cl]2(g) + 1/2 AlCl2* + 5/2 H* → 2 Al(CH3)Cl2(g) + 3/2 Al(CH3)* + 5/2 CH4(g)", "steps": [{"step": "[Al(CH3)2Cl]2(g) → 2 Al(CH3)2Cl*", "times": "3/2", "rev-vdW-DF2": [-2.57, 0.0, 4.4, 2.6, 1.0], "r²SCAN+rVV10": [-2.97, 0.0, 4.7, 3.8, 2.2], "optB88-vdW": [-2.41, 0.0, 4.5, 3.0, 1.4], "RPBE": [-0.8, 0.0, 1.1, -0.5, -2.0]}, {"step": "Al(CH3)2Cl* → Al(CH3)Cl* + CH3*", "times": "3", "note": "Its top isn't a converged saddle, but is held where a learned potential's was.", "rev-vdW-DF2": [-0.21, 0.16, 12.4, 12.7, 12.9], "r²SCAN+rVV10": [-0.16, 0.23, 11.6, 12.1, 12.4], "optB88-vdW": [-0.23, 12.9, 13.1, 13.1], "RPBE": [-0.32, 0.04, 13.0, 13.1, 13.1], "log10_prefactor": 14.1}, {"step": "Al(CH3)Cl* → Al(CH3)* + Cl*", "times": "3/2", "rev-vdW-DF2": [0.1, 0.19, 10.5, 10.8, 11.1], "r²SCAN+rVV10": [0.02, 0.14, 11.0, 11.3, 11.4], "optB88-vdW": [0.18, 0.23, 10.0, 10.5, 10.8], "RPBE": [0.16, 0.26, 9.8, 10.3, 10.6], "bonds_at_the_saddle": "Al–Cl 2.67 Å", "log10_prefactor": 12.5}, {"step": "Al(CH3)Cl* + Cl* → Al(CH3)Cl2*", "times": "3/2", "values": "as above"}, {"step": "AlCl2* + CH3* → Al(CH3)Cl2*", "times": "1/2", "note": "Its top isn't a converged saddle, but is held where a learned potential's was.", "rev-vdW-DF2": [0.18, 0.3, 8.7, 9.2, 9.5], "r²SCAN+rVV10": [0.2, 0.22, 9.5, 9.8, 10.1], "optB88-vdW": [0.14, 0.35, 8.1, 8.7, 9.1], "RPBE": [0.25, 0.42, 7.4, 8.1, 8.6], "log10_prefactor": 11.8}, {"step": "Al(CH3)Cl2* → Al(CH3)Cl2(g)", "times": "2", "rev-vdW-DF2": [1.94, 1.94, -2.6, 0.8, 3.2], "r²SCAN+rVV10": [2.15, 2.15, -4.8, -1.0, 1.6], "optB88-vdW": [1.94, 1.94, -2.6, 0.8, 3.2], "RPBE": [0.93, 0.93, 8.2, 9.7, 10.8], "log10_prefactor": 17.9}, {"step": "CH3* + H* → CH4*", "times": "5/2", "values": "as above"}, {"step": "CH4* → CH4(g)", "times": "5/2", "values": "as above"}]}, {"dose": "H2", "sum": "Ir(CO)2* + Al(CH3)* + 2 H2(g) → IrAl(s) + CH4(g) + 2 CO* + 3 H*", "steps": [{"step": "Ir(CO)2* → Ir(CO)* + CO*", "rev-vdW-DF2": [0.03, 0.57, 6.6, 7.6, 8.3], "r²SCAN+rVV10": [0.0, 0.54, 6.9, 7.8, 8.5], "optB88-vdW": [0.04, 0.63, 5.9, 7.1, 7.8], "RPBE": [0.02, 0.74, 4.8, 6.1, 7.0], "bonds_at_the_saddle": "Ir–C 2.59 Å", "log10_prefactor": 12.6}, {"step": "Ir(CO)* → Ir* + CO*", "rev-vdW-DF2": [0.16, 0.66, 5.6, 6.8, 7.7], "r²SCAN+rVV10": [0.14, 0.62, 6.0, 7.2, 8.0], "optB88-vdW": [0.18, 0.73, 4.9, 6.2, 7.2], "RPBE": [0.21, 0.85, 3.6, 5.1, 6.2], "bonds_at_the_saddle": "Ir–C 2.38 Å", "log10_prefactor": 12.6}, {"step": "H2(g) → H2*", "times": "2", "rev-vdW-DF2": [-0.04, 0.0, 5.8, 5.7, 5.7], "r²SCAN+rVV10": [-0.04, 0.0, 5.8, 5.7, 5.7], "optB88-vdW": [-0.06, 0.0, 5.8, 5.7, 5.7], "RPBE": [0.01, 0.01, 5.8, 5.7, 5.7]}, {"step": "H2* → 2 H*, with no saddle by assumption", "times": "2", "note": "Many starts of H2* fell apart as they relaxed on the learned potential PET-MAD, so the simulation lets it split and rejoin with no saddle, beside any path that has one. DFT didn't test that.", "reaction_energy_eV": {"rev-vdW-DF2": -1.2, "r²SCAN+rVV10": -1.43, "optB88-vdW": -1.09, "RPBE": -1.04}}, {"step": "Ir* → Ir(s)", "reaction_energy_eV": {"rev-vdW-DF2": -1.71, "r²SCAN+rVV10": -1.82, "optB88-vdW": -1.55, "RPBE": -1.53}}, {"step": "AlH2Cl* → AlH2* + Cl*", "rev-vdW-DF2": [0.83, 0.84, 3.3, 4.9, 6.0], "r²SCAN+rVV10": [0.98, 1.0, 1.6, 3.5, 4.8], "optB88-vdW": [0.79, 0.79, 4.0, 5.5, 6.5], "RPBE": [1.06, 1.07, 0.9, 2.9, 4.3], "bonds_at_the_saddle": "Al–Cl 2.75 Å", "log10_prefactor": 12.3}, {"step": "AlH2* → AlH* + H*", "rev-vdW-DF2": [-0.08, 0.16, 11.9, 12.2, 12.3], "r²SCAN+rVV10": [-0.04, 0.18, 11.7, 12.0, 12.2], "optB88-vdW": [-0.08, 0.18, 11.7, 12.0, 12.2], "RPBE": [-0.06, 0.17, 11.8, 12.1, 12.2], "bonds_at_the_saddle": "Al–H 2.97 Å", "log10_prefactor": 13.6}, {"step": "Al(CH3)* + Cl* → Al(CH3)Cl*", "values": "as above"}, {"step": "Al(CH3)Cl* → AlCl* + CH3*", "note": "Its lowest proposed path had no saddle. Any further barrier is the height of a pose on that path over the lowest one.", "rev-vdW-DF2": [0.36, 8.8, 9.5, 10.0], "r²SCAN+rVV10": [-0.19, 0.21, 10.3, 10.8, 11.1], "optB88-vdW": [-0.04, 0.49, 7.3, 8.2, 8.9], "RPBE": [0.47, 7.6, 8.5, 9.1], "log10_prefactor": 12.6}, {"step": "AlH* → Al* + H*", "note": "Its top isn't a converged saddle, but is held where a learned potential's was.", "rev-vdW-DF2": [0.35, 9.6, 10.2, 10.7], "r²SCAN+rVV10": [0.36, 9.4, 10.1, 10.6], "optB88-vdW": [-0.04, 0.44, 8.6, 9.4, 10.0], "RPBE": [0.02, 0.48, 8.2, 9.1, 9.7], "log10_prefactor": 13.3}, {"step": "AlCl* + H* → AlHCl*", "rev-vdW-DF2": [0.14, 0.26, 10.5, 11.0, 11.3], "r²SCAN+rVV10": [0.1, 0.25, 10.7, 11.1, 11.4], "optB88-vdW": [0.15, 0.29, 10.2, 10.7, 11.0], "RPBE": [0.13, 0.25, 10.6, 11.0, 11.3], "bonds_at_the_saddle": "Al–H 2.92 Å", "log10_prefactor": 13.2}, {"step": "AlHCl* + H* → AlH2Cl*", "rev-vdW-DF2": [0.25, 0.36, 9.7, 10.2, 10.6], "r²SCAN+rVV10": [0.22, 0.35, 10.0, 10.5, 10.8], "optB88-vdW": [0.26, 0.38, 9.5, 10.1, 10.5], "RPBE": [0.25, 0.35, 9.6, 10.2, 10.6], "bonds_at_the_saddle": "Al–H 2.73 Å", "log10_prefactor": 13.3}, {"step": "CH3* + H* → CH4*", "values": "as above"}, {"step": "CH4* → CH4(g)", "values": "as above"}, {"step": "Ir(s) + Al* → IrAl(s)", "reaction_energy_eV": {"rev-vdW-DF2": -0.97, "r²SCAN+rVV10": -1.13, "optB88-vdW": -0.99, "RPBE": -1.17}}]}]}, "competing_reactions": {"fastest_steps_of_each_reactant_and_ligand": {"IrCl(CO)3*": [{"step": "IrCl(CO)3* + Al* → Ir(CO)3* + AlCl*", "note": "Its top isn't a converged saddle, but is held where a learned potential's was.", "rev-vdW-DF2": [-1.62, 0.05, 13.0, 13.1, 13.1], "r²SCAN+rVV10": [-1.69, 0.14, 12.1, 12.4, 12.6], "optB88-vdW": [-1.69, 0.02, 13.0, 13.1, 13.1], "RPBE": [-2.17, 0.0, 13.0, 13.1, 13.1], "log10_prefactor": 13.6}, {"step": "IrCl(CO)3* → Ir(CO)3* + Cl*", "values": "as above"}, {"step": "IrCl(CO)3* → Ir(CO)2* + CO* + Cl*, with no saddle by assumption", "note": "Many starts of IrCl(CO)3* fell apart as they relaxed on the learned potential PET-MAD, so the simulation lets it split and rejoin with no saddle, beside any path that has one. DFT didn't test that.", "reaction_energy_eV": {"rev-vdW-DF2": -1.09, "r²SCAN+rVV10": -1.17, "optB88-vdW": -1.17, "RPBE": -1.45}}, {"step": "IrCl(CO)3* → IrCl(CO)3(g)", "rev-vdW-DF2": [3.05, 3.05, -13.1, -7.6, -3.7], "r²SCAN+rVV10": [3.49, 3.49, -17.7, -11.4, -6.9], "optB88-vdW": [2.91, 2.91, -11.6, -6.3, -2.6], "RPBE": [1.36, 1.36, 4.9, 7.4, 9.0], "log10_prefactor": 19.3}], "Al(CH3)2Cl*": [{"step": "Al(CH3)2Cl* → Al(CH3)Cl* + CH3*", "values": "as above"}, {"step": "Al(CH3)2Cl* → Al(CH3)2* + Cl*", "rev-vdW-DF2": [0.28, 8.0, 8.9, 9.6], "r²SCAN+rVV10": [0.23, 0.5, 8.1, 9.0, 9.7], "optB88-vdW": [0.35, 0.56, 7.5, 8.5, 9.3], "RPBE": [0.3, 0.47, 8.4, 9.3, 9.9], "bonds_at_the_saddle": "Al–Cl 4.57 Å", "log10_prefactor": 13.4}, {"step": "Al(CH3)2Cl* → Al(CH3)2Cl(g)", "rev-vdW-DF2": [1.93, 1.93, -1.3, 2.1, 4.5], "r²SCAN+rVV10": [2.2, 2.2, -4.2, -0.3, 2.4], "optB88-vdW": [1.87, 1.87, -0.6, 2.7, 4.9], "RPBE": [0.87, 0.87, 10.0, 11.4, 12.4], "log10_prefactor": 19.1}], "H2*": [{"step": "H2* → 2 H*, with no saddle by assumption", "values": "as above"}, {"step": "H2* → H2(g)", "rev-vdW-DF2": [0.04, 0.04, 11.7, 11.6, 11.5], "r²SCAN+rVV10": [0.04, 0.04, 11.7, 11.6, 11.5], "optB88-vdW": [0.06, 0.06, 11.5, 11.5, 11.4], "RPBE": [-0.01, 0.0, 12.2, 12.0, 11.9], "log10_prefactor": 11.9}, {"step": "H2* → 2 H*", "rev-vdW-DF2": [-1.2, 10.2, 10.4, 10.5], "r²SCAN+rVV10": [-1.43, 0.03, 11.0, 11.0, 11.1], "optB88-vdW": [-1.09, 0.13, 10.0, 10.2, 10.3], "RPBE": [-1.04, 0.21, 9.1, 9.5, 9.8], "bonds_at_the_saddle": "H–H 0.77 Å", "log10_prefactor": 11.3}], "CO*": [{"step": "CO* → CO(g)", "values": "as above"}, {"step": "CO* → C* + O*", "rev-vdW-DF2": [1.5, 2.81, -17.1, -12.0, -8.4], "r²SCAN+rVV10": [1.54, 3.0, -19.1, -13.7, -9.8], "optB88-vdW": [1.4, 2.82, -17.2, -12.1, -8.5], "RPBE": [2.09, 3.19, -21.1, -15.4, -11.3], "bonds_at_the_saddle": "C–O 1.79 Å", "log10_prefactor": 12.7}], "CH3*": [{"step": "CH3* → CH2* + H*", "rev-vdW-DF2": [-0.05, 0.48, 8.1, 8.8, 9.3], "r²SCAN+rVV10": [-0.17, 0.39, 9.1, 9.6, 10.0], "optB88-vdW": [0.07, 0.62, 6.6, 7.6, 8.2], "RPBE": [0.08, 0.59, 7.0, 7.8, 8.5], "bonds_at_the_saddle": "C–H 1.55 Å", "log10_prefactor": 13.0}, {"step": "CH3* → CH3(g)", "rev-vdW-DF2": [2.04, 2.04, -4.9, -1.3, 1.1], "r²SCAN+rVV10": [1.93, 1.93, -3.6, -0.3, 2.0], "optB88-vdW": [1.99, 1.99, -4.3, -0.9, 1.5], "RPBE": [1.58, 1.58, 0.1, 2.8, 4.6], "log10_prefactor": 16.6}]}, "the_precursor_alone": {"about": "One dose and purge of the precursor on the clean face at 400 °C, in rev-vdW-DF2's simulation.", "gases_given_off_less_taken_up_per_nm2": {"CO(g)": 490, "IrCl(CO)3(g)": -160, "Cl2(g)": 66, "AlCl3(g)": 7.5}, "left_on_each_nm2": {"Cl*": 7.8, "Ir*": 0.068}, "doubt": "For its gases to leave at 400 °C, the model's crowding has to weaken their binding: Cl2's by at least 1.6 eV. On a real face they may stay, or react in another way.", "one_of_its_routes": "IrCl(CO)3(g) → Ir(s) + 1/2 Cl2(g) + 3 CO(g)", "steps": [{"step": "IrCl(CO)3(g) → IrCl(CO)3*", "values": "as above"}, {"step": "IrCl(CO)3* → IrCl(CO)2* + CO*", "note": "In DFT further bonds parted beyond its top.", "rev-vdW-DF2": [-0.76, 0.12, 12.0, 12.2, 12.4], "r²SCAN+rVV10": [-0.87, 0.15, 11.6, 11.9, 12.2], "optB88-vdW": [-0.75, 0.07, 12.5, 12.6, 12.7], "RPBE": [-1.03, 0.0, 13.0, 13.1, 13.1], "bonds_at_the_saddle": "Ir–C 2.97 Å", "log10_prefactor": 13.2}, {"step": "IrCl(CO)2* → IrCl(CO)* + CO*", "rev-vdW-DF2": [-0.68, 0.12, 11.2, 11.5, 11.6], "r²SCAN+rVV10": [-0.74, 0.07, 11.8, 11.9, 12.0], "optB88-vdW": [-0.72, 0.12, 11.3, 11.5, 11.7], "RPBE": [-0.74, 11.4, 11.6, 11.7], "bonds_at_the_saddle": "Ir–C 2.59 Å", "log10_prefactor": 12.5}, {"step": "IrCl(CO)* → IrCl* + CO*", "rev-vdW-DF2": [-0.02, 0.98, 2.5, 4.3, 5.5], "r²SCAN+rVV10": [-0.02, 0.96, 2.7, 4.4, 5.7], "optB88-vdW": [-0.02, 1.03, 2.0, 3.8, 5.2], "RPBE": [-0.2, 1.13, 0.9, 3.0, 4.4], "bonds_at_the_saddle": "Ir–C 2.47 Å", "log10_prefactor": 12.9}, {"step": "IrCl* → Ir* + Cl*", "rev-vdW-DF2": [0.55, 0.64, 5.7, 6.9, 7.7], "r²SCAN+rVV10": [0.6, 0.66, 5.5, 6.7, 7.6], "optB88-vdW": [0.54, 0.64, 5.7, 6.9, 7.7], "RPBE": [0.74, 0.83, 3.7, 5.2, 6.3], "bonds_at_the_saddle": "Ir–Cl 3.01 Å", "log10_prefactor": 12.5}, {"step": "CO* → CO(g)", "times": "3", "values": "as above"}, {"step": "2 Cl* → Cl2(g)", "times": "1/2", "note": "No minimum was found for Cl2*, whose pieces stand for it.", "rev-vdW-DF2": [3.77, 3.77, -24.6, -17.7, -12.9], "r²SCAN+rVV10": [4.15, 4.15, -28.6, -21.0, -15.7], "optB88-vdW": [3.78, 3.78, -24.7, -17.8, -13.0], "RPBE": [2.97, 2.97, -16.0, -10.7, -6.9], "log10_prefactor": 15.4}, {"step": "Ir* → Ir(s)", "values": "as above"}]}, "by_thermodynamics": {"about": "Each reactant's most favourable overall reaction by itself or with the film, whatever its rate, among the calculated solids and this network's gases, by rev-vdW-DF2's free energy at 300 °C.", "IrCl(CO)3": {"reaction": "7/3 IrAl(s) + IrCl(CO)3(g) → Al2O3(s) + 1/3 AlCl3(s) + 10/3 Ir(s) + 3 C(s)", "electronic energy, and free energy at 200, 300 and 400 °C with each gas at 1 bar, in eV": {"rev-vdW-DF2": [-9.24, -7.57, -7.24, -6.91], "r²SCAN+rVV10": [-9.87, -8.2, -7.87, -7.54], "optB88-vdW": [-9.68, -8.01, -7.68, -7.35], "RPBE": [-5.72, -4.05, -3.72, -3.39]}, "agreement": "The functionals agree on the sign at 300 °C, where they differ by up to 4.15 eV, or 63% of its mean size."}, "Al(CH3)2Cl": {"reaction": "1/3 IrAl(s) + Al(CH3)2Cl(g) → 1/3 AlCl3(s) + 1/3 IrAl3(s) + 1/2 C(s) + 3/2 CH4(g)", "electronic energy, and free energy at 200, 300 and 400 °C with each gas at 1 bar, in eV": {"rev-vdW-DF2": [-1.32, -1.18, -1.15, -1.12], "r²SCAN+rVV10": [-1.44, -1.29, -1.27, -1.24], "optB88-vdW": [-1.29, -1.14, -1.12, -1.09], "RPBE": [-0.86, -0.71, -0.69, -0.66]}, "agreement": "The functionals agree on the sign at 300 °C, where they differ by up to 0.58 eV, or 55% of its mean size."}, "H2": "none"}, "decomposition_in_the_gas": {"method": "Single points in Gaussian bases in our DFT code, on PBE0-D3(BJ) structures, for the single steps that a search with the learned potential OrbMol-v2 found likeliest. Saddles have transition-state theory's rates, and bonds that break without one a ceiling, from rejoining at every collision. The rates are for 10 Pa of the vapour in 100 Pa of N2, and are forward ones alone, so less is lost where the products rejoin. Surfaces, chains and routes of several steps aren't counted, and can be far faster. Against 5 measured rates of silanes' and aluminium alkyls' eliminations at high pressure, the rates were off by a mean factor of 18.1 in ωB97M-V, 19.8 in PBE0-D3(BJ) and 86.0 in r²SCAN-D4. As free-energy barriers, in ωB97M-V, 8 differences between them of over 0.2 eV (0.68 on average) were 29% off, and 100% had the right sign. So ωB97M-V missed our pass mark (tenfold, with differences under 50% off and 85% right in sign). No transition metal's rate was checked, nor the slowing at low pressure. These rates aren't in the simulation.", "IrCl(CO)3": {"fastest_at_400_°C": "IrCl(CO)3 → IrCl(CO)2 + CO", "log10 of a ceiling on the calculated channels' forward rate per second at 200, 300 and 400 °C": {"ωB97M-V": [0.7, 2.7, 3.9], "PBE0-D3(BJ)": [-0.1, 2.1, 3.5], "r²SCAN-D4": [0.0, 2.2, 3.6], "ωB97M(2)": [0.2, 2.4, 3.7], "CCSD(T)": [1.0, 2.9, 4.1]}}, "Al(CH3)2Cl": {"fastest_at_400_°C": "Al(CH3)2Cl → Al(CH3)Cl + CH3", "doubts": ["Some of these results are doubtful; see the notes after them."], "log10 of a ceiling on the calculated channels' forward rate per second at 200, 300 and 400 °C": {"ωB97M-V": [-21.8, -14.8, -9.9], "PBE0-D3(BJ)": [-19.4, -12.7, -8.2], "r²SCAN-D4": [-18.0, -11.5, -7.2], "ωB97M(2)": [-21.3, -14.4, -9.6], "CCSD(T)": [-20.6, -13.8, -9.1]}, "notes_on_the_results": {"doubts": ["The splitting of Al2(CH3)4Cl2 isn't counted as decomposition. In ωB97M-V, 0.942% of the formula units in 10 Pa are single Al(CH3)2Cl at 100 °C, and 100% at 400 °C. The total lacks their reactions with each other, and the oligomers' own channels."]}}, "H2": {"fastest_at_400_°C": "H2 → 2 H", "log10 of a ceiling on the calculated channels' forward rate per second at 200, 300 and 400 °C": {"ωB97M-V": [-39.8, -31.6, -25.8], "PBE0-D3(BJ)": [-38.0, -30.1, -24.5], "r²SCAN-D4": [-39.4, -31.3, -25.6], "ωB97M(2)": [-39.8, -31.6, -25.8], "CCSD(T)": [-40.2, -31.9, -26.1]}}}}, "simulated_growth": {"about": "Simulated every 25 °C. Growth is the metal's atoms a nm² in the last cycle, and counts from 0.15. It's unlimited, as in chemical vapour deposition, if it's over 30 or if a dose of the precursor by itself still deposits over a quarter as much after 200 to 1,900 s of it, on the shared steps, which lack any traps or routes that this cycle's add. That deposit may then still be changing, by tenfold or more. What one reactant deposits otherwise is named at about that share, and etching is a net loss of the metal. Such rates assume an endless supply of gas. Self-limited growth needn't be saturated, since the cycle may clear the residues that stop a reactant by itself. A window is where growth is self-limited, the metal's share of the deposit is within 9 at.% of the film's, the precursor doesn't go on depositing with its residues, and no foreign solid is named. One is named only if it's favoured at the end of every dose (in unlimited growth, of the precursor's), among the elements and the incomplete set of compounds, nearly all binary, that were calculated. The face also has to hold over one atom a nm² of each of its foreign elements, even if only in whole ligands, so a solid may be favoured within a window too. Of several, the one that gains most for each of its atoms is named, though another may be more stable. Where the cycles swing, and no solid passes that test in all of them, one that passes it in over half of them is named. All four functionals put every checked deposition from a halide, a carbonyl or RuO4 too far uphill, by about half of its enthalpy's mean size, so a lack of growth, or etching, may be false even where they agree.", "doubt": "Any metal from the precursor by itself grows at this compound face's rates, though it would soon cover the face, so such growth may be false. The precursor's carbon has no sink in the model's main runs, so any that stays shuts the face, and limits the growth by assumption. A lack of deposition by the precursor alone, or a window's upper end, is therefore no sign that it's stable. In the other limit, if its carbon can also become graphite with no barrier, which may be too easy, the precursor alone first goes on depositing at 250 °C in rev-vdW-DF2. Only bare C atoms and chains become graphite, so any other fragments can jam the face, and delay that by over 100 K. IrCl3 (which is assumed to be as volatile as IrI3) leaves as fast as its vapour pressure in the model allows at 575 to 650 °C in r²SCAN+rVV10. That rate is an upper bound, and the pressure can be several powers of ten off, so any etching, onset or end of growth there is unsure. At 200 °C in optB88-vdW the cycles don't settle, but swing, and their mean is given. Such swings need the model's uniform layer, and may not be real. In rev-vdW-DF2 at 175 to 400 °C a dose converts or removes nearly all of the main solid in the one layer within reach, so with a deeper reach it might go on. Near or below the simulated amounts of Cl*, DFT's layers rebuild the face or react, so their saturation is unsure, and a real face may go on reacting.", "rev-vdW-DF2": {"outcomes": {"50 °C": "no growth of IrAl", "75 °C": "no growth of IrAl, with solid Al2O3 favoured", "100 to 125 °C": "self-limited growth, with solid Al2O3 favoured", "150 °C": "self-limited growth, off the film's composition", "175 °C": "unlimited growth, off the film's composition; a dose converts or removes nearly all of the main solid within reach, so the amounts may depend on that assumed depth", "200 to 450 °C": "unlimited growth; a dose converts or removes nearly all of the main solid within reach, so the amounts may depend on that assumed depth", "475 to 650 °C": "unlimited growth"}, "°C": [100, 150, 200, 250, 300, 350, 400], "Ir in a cycle": [0.39, 20, 58, 61, 64, 88, 200], "Al in a cycle": [0.39, 4.1, 59, 62, 66, 95, 220], "Ir from the precursor alone, with no sink for its carbon": [0, 0, 0.035, 0.45, 4.0, 26, 130], "Ir from the precursor alone, if its residues can form solids, and its carbon graphite, with no barrier": [0, 0, 0.035, 0.45, 4.0, 26, 130], "C left in broken ligands by its first dose": [0, 0, 0, 0, 0, 0, 0], "at_75_°C_where_the_cycles_give_no_growth": {"left_on_each_nm2": {"H*": 7.8, "AlCl*": 6.0, "Ir(CO)2*": 3.7, "Al*": 1.4}}}, "r²SCAN+rVV10": {"outcomes": {"50 to 75 °C": "no growth of IrAl", "100 °C": "no growth of IrAl, with solid Al2O3 favoured", "125 °C": "self-limited growth, with solid Al2O3 favoured", "150 °C": "self-limited growth, off the film's composition, with solid Al2O3 favoured", "175 °C": "self-limited growth, with solid Al2O3 favoured", "200 °C": "self-limited growth, off the film's composition", "225 °C": "unlimited growth, off the film's composition; a dose converts or removes nearly all of the main solid within reach, so the amounts may depend on that assumed depth", "250 °C": "unlimited growth; a dose converts or removes nearly all of the main solid within reach, so the amounts may depend on that assumed depth", "275 °C": "unlimited growth, with solid C favoured; a dose converts or removes nearly all of the main solid within reach, so the amounts may depend on that assumed depth", "300 to 450 °C": "unlimited growth; a dose converts or removes nearly all of the main solid within reach, so the amounts may depend on that assumed depth", "475 to 650 °C": "unlimited growth"}, "°C": [100, 150, 200, 250, 300, 350, 400], "Ir in a cycle": [0.069, 4.6, 26, 57, 62, 81, 180], "Al in a cycle": [0.068, 2.7, 4.3, 57, 62, 82, 180], "Ir from the precursor alone, with no sink for its carbon": [0, 0.011, 0.023, 0.34, 3.9, 24, 120], "Ir from the precursor alone, if its residues can form solids, and its carbon graphite, with no barrier": [0, 0.011, 0.023, 0.34, 3.9, 24, 120], "C left in broken ligands by its first dose": [0, 0, 0, 0, 0, 0, 0], "at_100_°C_where_the_cycles_give_no_growth": {"left_on_each_nm2": {"H*": 13, "AlHCl*": 4.2, "Ir(CO)2*": 3.6, "AlCl*": 3.0}, "most_limiting_step": "Ir(CO)* → Ir* + CO*, in the dose and purge of H2. Its barrier on the bare face is 0.62 eV. Made ten times faster both ways, it raises the growth a few cycles later from 0.069 to 0.21, the most of 15 tried that pile up no residue. Over the last 20 of 200 more cycles the mean growth is 0.22 with that haste, and 0.069 without. It makes a bare adatom, which real growth may not need."}}, "optB88-vdW": {"outcomes": {"50 °C": "no growth of IrAl", "75 °C": "no growth of IrAl, with solid Al2O3 favoured", "100 to 125 °C": "self-limited growth, off the film's composition, with solid Al2O3 favoured", "150 to 175 °C": "self-limited growth, off the film's composition", "200 to 475 °C": "unlimited growth; a dose converts or removes nearly all of the main solid within reach, so the amounts may depend on that assumed depth", "500 to 525 °C": "unlimited growth", "550 to 650 °C": "unlimited growth, off the film's composition"}, "°C": [100, 150, 200, 250, 300, 350, 400], "Ir in a cycle": [0.29, 18, 45, 58, 59, 66, 110], "Al in a cycle": [0.0092, 3.6, 39, 62, 66, 68, 120], "Ir from the precursor alone, with no sink for its carbon": [0, 0, 0.016, 0.14, 1.5, 11, 61], "Ir from the precursor alone, if its residues can form solids, and its carbon graphite, with no barrier": [0, 0, 0.016, 0.14, 1.5, 11, 61], "where_the_layer_swings_from_cycle_to_cycle_so_that_the_last_ones'_mean_is_given": "200 °C", "C left in broken ligands by its first dose": [0, 0, 0, 0, 0, 0, 0], "at_75_°C_where_the_cycles_give_no_growth": {"left_on_each_nm2": {"Al(CH3)*": 6.1, "H*": 5.6, "Ir(CO)2*": 3.8, "AlH(CH3)*": 0.083}, "most_limiting_step": "Ir(CO)* → Ir* + CO*, in the dose and purge of IrCl(CO)3. Its barrier on the bare face is 0.73 eV. Made ten times faster both ways, it raises the growth a few cycles later from 0.02 to 0.047, the most of 14 tried that pile up no residue. Over the last 20 of 200 more cycles the mean growth is 0.047 with that haste, and 0.02 without. It makes a bare adatom, which real growth may not need."}}, "RPBE": {"outcomes": {"50 to 75 °C": "no growth of IrAl", "100 to 125 °C": "self-limited growth, off the film's composition", "150 to 175 °C": "self-limited growth, off the film's composition, with solid C favoured", "200 to 275 °C": "self-limited growth, off the film's composition", "300 °C": "self-limited growth, off the film's composition; a dose converts or removes nearly all of the main solid within reach, so the amounts may depend on that assumed depth", "325 to 600 °C": "unlimited growth; a dose converts or removes nearly all of the main solid within reach, so the amounts may depend on that assumed depth", "625 to 650 °C": "unlimited growth"}, "°C": [100, 150, 200, 250, 300, 350, 400], "Ir in a cycle": [0.38, 6.3, 20, 17, 25, 53, 58], "Al in a cycle": [0, 0.035, 0.38, 2.8, 13, 53, 58], "Ir from the precursor alone, with no sink for its carbon": [0.019, 0.015, 0.24, 0.75, 1.8, 4.7, 13], "Ir from the precursor alone, if its residues can form solids, and its carbon graphite, with no barrier": [0.019, 0.015, 0.24, 0.75, 1.8, 4.7, 13], "C left in broken ligands by its first dose": [0, 0, 0, 0, 0, 0, 0], "at_75_°C_where_the_cycles_give_no_growth": {"left_on_each_nm2": {"Al(CH3)*": 5.8, "Ir(CO)2*": 3.7, "H*": 2.6}, "most_limiting_step": "Ir(CO)* → Ir* + CO*, in the dose and purge of Al(CH3)2Cl. Its barrier on the bare face is 0.85 eV. Made ten times faster both ways, it raises the growth a few cycles later from 0.03 to 0.093, the most of 20 tried that pile up no residue. Over the last 20 of 200 more cycles the mean growth is 0.093 with that haste, and 0.03 without. It makes a bare adatom, which real growth may not need."}}, "rev-vdW-DF2, if every adsorbate crowds every other": {"50 to 75 °C": "no growth of IrAl", "100 °C": "self-limited growth, off the film's composition, with solid Al2O3 favoured", "125 to 275 °C": "self-limited growth, off the film's composition", "300 to 325 °C": "unlimited growth, off the film's composition", "350 to 425 °C": "unlimited growth", "450 to 650 °C": "unlimited growth, off the film's composition"}, "rev-vdW-DF2, if a metal atom can join or leave the film with one halogen, as at a kink": {"50 °C": "no growth of IrAl", "75 °C": "no growth of IrAl, with solid Al2O3 favoured", "100 to 125 °C": "self-limited growth, with solid Al2O3 favoured", "150 °C": "self-limited growth, off the film's composition", "175 °C": "unlimited growth, off the film's composition; a dose converts or removes nearly all of the main solid within reach, so the amounts may depend on that assumed depth", "200 to 450 °C": "unlimited growth; a dose converts or removes nearly all of the main solid within reach, so the amounts may depend on that assumed depth", "475 to 650 °C": "unlimited growth"}}, "one_simulated_cycle": {"about": "Cycle 14 of rev-vdW-DF2's simulation at 125 °C, on each nm². Only the largest amounts are given.", "doses": [{"dose": "IrCl(CO)3", "gases_given_off_less_taken_up": {"CO(g)": 11, "IrCl(CO)3(g)": -4.3, "CH4(g)": 1.4, "H2(g)": 0.28, "C2H2(g)": 0.049}, "left_after_its_purge": {"Ir(CO)2*": 3.4, "H*": 3.2, "AlCl2*": 2.1, "AlCl*": 1.4, "CO*": 0.26, "C2H2*": 0.23}, "change_in_solids": {"Ir(s)": 0.83}}, {"dose": "Al(CH3)2Cl", "gases_given_off_less_taken_up": {"Al(CH3)Cl2(g)": 49, "Al(CH3)3(g)": 41, "[Al(CH3)2Cl]2(g)": -36, "Al(CH3)2Cl(g)": -22, "CH4(g)": 7.8, "CO(g)": 1.3, "C2H2(g)": 1.1}, "left_after_its_purge": {"Al(CH3)*": 4.6, "H*": 3.3, "Ir(CO)2*": 2.7, "AlCl*": 1.8, "C2H2*": 1.4, "CO*": 0.23}, "change_in_solids": {"IrAl(s)": 1.5, "Ir(s)": -0.83}}, {"dose": "H2", "gases_given_off_less_taken_up": {"H2(g)": -3.2, "CH4(g)": 2.7, "C2H4(g)": 1.4}, "left_after_its_purge": {"CO*": 5.8, "H*": 4.1, "Al(CH3)*": 1.9, "AlCl*": 1.8}, "change_in_solids": {"IrAl(s)": 2.7}}]}, "simulated_window_up_to_400_°C": {"rev-vdW-DF2": "none", "r²SCAN+rVV10": "none", "optB88-vdW": "none", "RPBE": "none", "agreement": "No functional has one.", "rev-vdW-DF2, if every adsorbate crowds every other": "none", "rev-vdW-DF2, if the steps whose tops weren't found have no barrier": "none", "rev-vdW-DF2, if a metal atom can join or leave the film with one halogen, as at a kink": "none", "self-limited growth, without the window's other conditions": {"rev-vdW-DF2": "100 to 150 °C", "r²SCAN+rVV10": "125 to 200 °C", "optB88-vdW": "100 to 175 °C", "RPBE": "100 to 300 °C"}}}